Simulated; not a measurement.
{"formula": "Hf6CoGe2", "space_group": "P-62m", "property": "relaxed structure and formation energy", "method": {"name": "r²SCAN", "program": "dft", "known_error": "On alloys and other crystals with few anions or none in our tests, it missed measured formation enthalpies by 0.05 eV per atom and volumes by 1.5% on average. Its competing phases and elements may have used any of our builds. Put on one zero, their energies agreed within 0.13 meV per atom in nine of ten, but about one magnetic run in fifty ended in another state."}, "notes": ["A learned potential took the relaxation's first steps, and DFT finished it. No distortion of lower symmetry was looked for, except any that an order of spins or orbitals brings, so the crystal may be unstable against one.", "The values with spin–orbit coupling rest on a further run, with no atom moved. All the others leave it out.", "The hull is built from a list of measured and predicted phases of these elements, in the same method. Most of those were relaxed by a learned potential and then loosely by DFT, which in a few left the potential's cell as it was.", "In our tests the cohesive energies of 22 transition metals missed by 0.4 eV per atom on average, and a compound carries its elements' errors in proportion.", "The states at the Fermi level are averaged over about 0.1 eV.", "A label such as Hf1 counts that element's sites, in the structure's order.", "The formation energy is relative to hcp Hf, ferromagnetic fcc Co (lower in r²SCAN than its usual form) and diamond Ge.", "Our list of phases has no other structure of this formula, so none was compared.", "r²SCAN puts the magnetic metals Cr, Fe and Co too low in energy beside many of their compounds, so one that has been made can seem unstable, most of all where that element is among its competing phases. In our tests, the formation energies of CoSb, Co₂P, Zr₂Co, HfCo₂, FeGe, FeSi and Cr₃Si lay about 0.1 to 0.2 eV per atom above measured ones, but those of Pt's alloys with Cr or Fe (CrPt₃, FePt, FePt₃ and Fe₃Pt) lay about as far below."], "structure": {"cell": {"a": 7.527, "c": 3.453}, "sites": [["Hf", "3f", 0.4059, 0, 0], ["Hf", "3g", 0.7525, 0, 0.5], ["Co", "1a", 0, 0, 0], ["Ge", "2d", "1/3", "2/3", 0.5]], "relaxed_in": "r²SCAN", "before_relaxation": {"source": "a calculated one from the Alexandria database", "space_group": "P-62m", "cell": {"a": 7.566, "c": 3.455}, "sites": [["Hf", "3f", 0.4056, 0, 0], ["Hf", "3g", 0.751, 0, 0.5], ["Co", "1a", 0, 0, 0], ["Ge", "2d", "1/3", "2/3", 0.5]]}}, "values": {"formation_energy_eV_per_atom": -0.519, "energy_above_hull_meV_per_atom": 51, "cohesive_energy_eV_per_atom": 6.15, "band_gap_eV": 0.0, "states_at_fermi_level_per_eV_per_atom": 0.87, "unenhanced_sommerfeld_coefficient_mJ_per_K2_per_mol_of_atoms": 2.06, "density_g_per_cm3": 12.5, "volume_Å3_per_atom": 18.83, "magnetic_order": "none", "formation_energy_with_spin_orbit_eV_per_atom": -0.524, "band_gap_with_spin_orbit_eV": 0.0, "states_at_fermi_level_with_spin_orbit_per_eV_per_atom": 0.86, "dimensions_of_bonding": 3, "is_polar": false, "nearest_neighbours_Å": {"Hf–Co": 2.54, "Hf–Ge": 2.86}, "neighbours": {"Hf1": "4 Ge at 2.86 Å, 1 Co at 3.06 Å and 8 Hf (2 at 3.13, 4 at 3.18 and 2 at 3.45 Å)", "Hf2": "2 Co at 2.54 Å (86° apart), 2 Ge at 2.89 Å and 10 Hf at 3.13 to 3.45 Å", "Co": "9 Hf (6 at 2.54 and 3 at 3.06 Å)", "Ge": "9 Hf (6 at 2.86 and 3 at 2.89 Å)"}, "shortest_distances_of_other_pairs_Å": {"Co–Co": 3.45, "Ge–Ge": 3.45}, "lowest_mixture_of_other_formulas": [{"formula": "Hf2Ge", "space_group": "I4/mcm", "share_of_atoms": 0.667, "formation_energy_eV_per_atom": -0.718, "structure_is_from": "the Materials Project"}, {"formula": "HfCo", "space_group": "Pm-3m", "share_of_atoms": 0.222, "formation_energy_eV_per_atom": -0.412, "structure_is_from": "the Materials Project"}, {"formula": "Hf", "share_of_atoms": 0.111}], "energy_above_that_mixture_meV_per_atom": 51}, "notes_on_the_results": {"notes": ["The relaxed crystal is itself among the listed phases, one from Alexandria.", "No lower state came from starting with parallel or opposed spins. The first, coarse run had moments, which died in the relaxation."]}, "run_times": {"relaxation_and_ground_state": ["The learned potential PET-OMat, first guess at the structure, which DFT may not use (9 atoms): 11 s on 4 vCPUs (AMD EPYC).", "r²SCAN single point, 8 runs: from 12 s (9 atoms, 250 k-points, light settings) to 55 s (18 atoms, 5×5×5 k-mesh, spin-polarised, light settings) on 4 vCPUs, summing to 3.9 min.", "r²SCAN single point, 2 runs (18 atoms, 180 k-points, spin-polarised, light settings): 35 to 37 s each on 16 vCPUs (AMD EPYC).", "r²SCAN relaxation, 2 runs (9 atoms, 275 k-points, spin-polarised): 19 s (6 steps) and 40 s (7 steps) on 16 vCPUs.", "r²SCAN single point with band energies (9 atoms, 324 k-points, bands at 140 k-points): 23 s on 16 vCPUs (Intel Xeon).", "r²SCAN single point with density of states (9 atoms, 144 k-points, 1,152-point k-mesh for the density of states): 19 s on 4 vCPUs (AMD EPYC).", "r²SCAN+SOC single point with density of states (9 atoms, 144 k-points, 1,152-point k-mesh for the density of states): 23 s on 16 vCPUs (AMD EPYC).", "Together these used 65 vCPU-minutes."]}}